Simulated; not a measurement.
{"formula": "Sr2GaSbO6", "space_group": "I4/m", "property": "point defect", "of": {"defect": "Sb on Ga's site"}, "method": {"name": "DD-RSH-CAM supercell at one k-point, with the atoms held where r²SCAN left them after a search in PBEsol, and corrected for its size", "program": "VASP 6.6.1, with our DFT code for the band gap and the permittivities, and pydefect 0.10.1 for the correction", "known_error": "This sort of defect wasn't checked systematically, but donors' levels deeper than 0.1 eV were 0.4 eV from measured ones on average, and anion vacancies' 0.2 eV."}, "notes": ["Charges from +2 to 0 were calculated, in a supercell of 60 atoms whose images lie 9.6 Å apart. There, at one mean-value k-point, away from Γ, VASP relaxed eight defect structures with PBEsol, and then, with r²SCAN, the best at each charge that the defect held. A relaxation stops, often at its first step in the second functional, once it is predicted to gain under 4 meV more in the first or 8 meV in the second, and that gain is counted. One that runs out of steps may have up to 50 meV left. The size correction (after Kumagai and Oba) uses a static permittivity of 17.3 to 17.6 by axis.", "VASP then ran DD-RSH-CAM on three of the defect's structures and on the perfect cell, with the atoms held. Those are the states that were stable in r²SCAN or might become so, and the hybrid hasn't tested any other charge. The valence-band top is the perfect cell's highest level, moved by r²SCAN's step from its k-point to the true top, and the gap of 4.6 eV is DD-RSH-CAM's by our DFT code. These values leave out spin–orbit coupling, which hardly changes the ground state's gap. DD-RSH-CAM's share of exact exchange falls from 100% at short range to 25% at long range, which is the inverse of the crystal's electronic permittivity, and is half way between at 0.3 Å.", "Only the nearest neighbours are listed, so longer bonds may be left out.", "In our tests on nine oxides of Zn, Cd or main-group metals, DD-RSH-CAM's gap was always wider than the measured one, by 0.7 eV on average. So this gap may be too wide, and levels may lie nearer one edge or both than is given.", "The remaining notes are on the crystal's structure and ground state.", "The gap in r²SCAN is typically 20 to 30% too narrow, by our tests."], "caution": "Some of these results are doubtful; see the notes after them.", "values": {"host_band_gap_eV": 4.62, "stable_charges": null, "transition_levels": [{"charges": "+2/0", "above_valence_band_eV": null, "below_conduction_band_eV": null}]}, "structure": {"cell": {"a": 5.535, "c": 7.961}, "sites": [["Sr", "4d", 0, 0.5, 0.25], ["Ga", "2a", 0, 0, 0], ["Sb", "2b", 0, 0, 0.5], ["O", "4e", 0, 0, 0.2513], ["O", "8h", 0.2151, 0.2847, 0]], "relaxed_in": "r²SCAN", "starting_structure": "a calculated one from the Materials Project"}, "ground_state": {"method": "r²SCAN", "program": "our DFT code", "energy_above_hull_meV_per_atom": 0, "magnetic_order": "none"}, "notes_on_the_results": {"notes": ["A carrier that is widely spread in r²SCAN isn't shown to be localised in the hybrid. In so small a cell its exchange with itself and the size correction then make its level too deep, so that isn't settled.", "As the Fermi level rises through the gap, the defect's charge seems to go from +2 to 0. (+2/0) isn't settled, and came out 4.48 eV above the valence-band top and 0.14 eV below the conduction-band bottom. It takes more than one electron at once, but there the charge +1 lies 0.04 eV higher, so near that a negative U isn't shown. No negative state was found to be stable in the gap.", "Counting from the valence-band top, the study from r²SCAN's energies, in HSE06's gap of 3.2 eV, has (+2/+1) shallow, about 0.053 eV from the conduction-band bottom by a hydrogen-like model; (+1/0) shallow, about 0.013 eV from the conduction-band bottom by a hydrogen-like model.", "At a charge of +2, it has 6 O at 1.96 Å, where Ga had 6 O at 1.98 to 2.00 Å. At a charge of 0, it has 6 O at 2.06 Å, where Ga had 6 O at 1.98 to 2.00 Å.", "At a charge of +2, DD-RSH-CAM leaves a force of 0.8 eV/Å, net of any in the perfect cell, on an atom, so that state might gain up to some tenths of an eV by relaxing.", "No run was made at a negative charge, since the search stops where PBEsol shows no level of the defect's own for more electrons, so such a state isn't ruled out."]}, "run_times": {"this_property": ["Our DFT code, r²SCAN DFPT permittivity and Born charges with their ground state (10 atoms, 5×5×5 k-mesh, further k-points of its own for the field's response): 16 s on 4 vCPUs (AMD EPYC 9R45).", "Our DFT code, RPA@r²SCAN dielectric matrix at one q-point with its ground state (10 atoms, 4 k-points, 1,095 empty bands, 150 eV screening cutoff): 8 s on 16 vCPUs (AMD EPYC).", "Our DFT code, DD-RSH-CAM single point (10 atoms, 4×4×4 k-mesh): 34 s on 16 vCPUs (Intel Xeon).", "Our DFT code, DD-RSH-CAM's screened stand-in single point with band energies (10 atoms, 4×4×4 k-mesh, bands at 2 k-points): 34 s on 16 vCPUs (AMD EPYC).", "Our DFT code, HSE06 single point with band energies (10 atoms, 4×4×4 k-mesh, bands at 2 k-points): 12 s on 16 vCPUs (AMD EPYC).", "Our DFT code, r²SCAN single point with band energies (10 atoms, 6×6×6 k-mesh, bands at 4 k-points): 12 s on 4 vCPUs (Intel Xeon Platinum 8259CL).", "Our DFT code, r²SCAN DFPT Γ-point phonons, permittivity and Born charges with their ground state (10 atoms, 5×5×5 k-mesh, further k-points of its own for the field's response): 45 s on 4 vCPUs (AMD EPYC 9R45).", "pydefect, finite-size charge corrections, 8 runs: 2 to 4 s each on 4 vCPUs (AMD EPYC), summing to 22 s.", "Its runs, timed or not, include those on the perfect crystal, and the semilocal search for the defect's structures."]}}